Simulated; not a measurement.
{"formula": "W7Cr", "space_group": "R-3m", "property": "plasma frequency and Fermi velocity", "method": {"name": "r²SCAN", "program": "The DFT code and BoltzTraP2 26.3.1", "known_error": "In our tests on 28 metals, its plasma frequencies missed the measured ones by 13% in the median and were mostly too high, most of all in the magnets Fe and FeSn, at 1.7 and 2.6 times the measured."}, "notes": ["BoltzTraP2 interpolated the bands from 1782 irreducible k-points. The sums over the Fermi surface are at 300 K, without spin–orbit coupling. The plasma frequency is Drude's, unscreened. All electrons are taken to have one mean free path λ, which isn't calculated. Correlations that make electrons heavier are left out.", "The remaining notes are on the crystal's structure and ground state.", "r²SCAN puts the magnetic metals Cr, Fe and Co too low in energy beside many of their compounds, so one that has been made can seem unstable, most of all where that element is among its competing phases."], "structure": {"cell": {"a": 8.861, "c": 10.887}, "sites": [["W", "6c", 0, 0, 0.1271], ["W", "18h", 0.1649, 0.8351, 0.4578], ["W", "18h", 0.1652, 0.8348, 0.7076], ["Cr", "6c", 0, 0, 0.3756]], "relaxed_in": "r²SCAN", "starting_structure": "a calculated one from the Alexandria database"}, "values": {"plasma_frequency_eV": 6.24, "rms_fermi_velocity_1e5_m_per_s": 7.32, "resistivity_times_mean_free_path_1e-16_ohm_m2": 10.3, "lowest_plasma_frequency_eV": 6.22, "highest_plasma_frequency_eV": 6.28, "resistivity_times_mean_free_path_along_best_axis_1e-16_ohm_m2": 10.1, "resistivity_times_mean_free_path_along_worst_axis_1e-16_ohm_m2": 10.5}, "ground_state": {"method": "r²SCAN", "program": "dft", "energy_above_hull_meV_per_atom": 74, "magnetic_order": "none"}, "notes_on_the_results": {"notes": ["The plasma frequency is 6.22 eV in the ab plane and 6.28 along c, with a root mean square of 6.24. On their own k-mesh, these sums have 0.43 states per eV and atom at the Fermi level.", "The resistivity times λ is 10.5 × 10⁻¹⁶ Ω m² in the ab plane and 10.1 along c, with a harmonic mean of 10.3."]}, "run_times": {"this_property": ["r²SCAN single point with band energies, 11 runs (16 atoms, 196 k-points): from 8 s (bands at 58 k-points) to 46 s (bands at 594 k-points) on 16 vCPUs (AMD EPYC), summing to 4.9 min.", "BoltzTraP2, band interpolation and Boltzmann transport, 5 runs (16 atoms, 13 bands): from 11 s (58 irreducible k-points) to 34 s (1,782 irreducible k-points) on 4 vCPUs (Intel Xeon), summing to 84 s.", "Together these used 84 vCPU-minutes."]}}